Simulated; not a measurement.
{"series": "Reduction of M(VI) with 4 × fluoride, at a net charge of −1, to M(IV), with a proton for each electron", "what_changes": "the element M", "about": "These values are gathered from the members' own records, and the series may have further members that aren't given here. A pair of members is compared in the methods that have both. The methods disagree on it if two put it in opposite orders, each by more than any stated margin, and it's otherwise too close to tell if one is within that margin. Signs are counted likewise. A percentage is null where the mean size is within the margin. Agreement between methods doesn't show that they're right.", "quantities": [{"quantity": "standard potential against the hydrogen electrode, in V, with 12 outer waters", "methods_and_checks": ["Single points in def2-TZVPD and SMD water, with any CCSD(T) in a local approximation (DLPNO) and near its basis limit, on B3LYP-D4's structures and vibrations of the lowest forms that a learned potential proposed, at 25 °C. Any CCSD(T) has ωB97M-V's outer waters. All methods share their arrangements, which scatter by about 6 kJ/mol a solute, so small differences between members may be chance. Against 76 potentials that were measured, or follow from measured constants, ωB97M-V's values with 12 outer waters were 0.20 V off on average (34% of their mean size), with a mean error of +0.12. The other methods' average misses were: PBE0-D3(BJ) 0.19, r²SCAN-D4 0.31, CCSD(T) 0.08 (on 12). Between like-charged cases that differ only in the ion or the ligand, the 104 changes were off by 35% of their measured mean size, and 96% of the 83 of 0.2 V or more had the right sign. Within one oxidation state, the 46 changes were off by 14% of their measured mean size, and 100% of the 35 of 0.2 V or more had the right sign. The check of ωB97M-V, whose marks were 0.3 V, 50% and 85%, was passed."], "members": [{"member": "Ru", "note": "[RuOF₄(OH)]⁻ + 2 H⁺ + 2 e⁻ ⇌ [RuF₄(OH)(H₂O)]⁻. For a cluster of [RuOF₄(OH)]⁻: Its closed shell is unstable: letting the spins polarise lowers PBE0's energy by 0.01 eV in a small basis, but the energies are the closed shell's. Its record lists a doubt.", "ωB97M-V": 1.92, "PBE0-D3(BJ)": 1.75, "r²SCAN-D4": 1.33}, {"member": "Te", "note": "[TeOF₄(OH)]⁻ + 2 H⁺ + 2 e⁻ ⇌ [TeF₄(OH)]⁻ + H₂O.", "ωB97M-V": 1.26, "PBE0-D3(BJ)": 1.26, "r²SCAN-D4": 1.15, "CCSD(T)": 1.16}], "agreement": {"margin": 0.05, "all methods": {"on_each_member's_sign": {"agree": 2, "disagree": 0}, "on_each_pair's_order": {"agree": 1, "disagree": 0}}, "PBE0-D3(BJ) against ωB97M-V": {"on_each_member's_sign": {"agree": 2, "disagree": 0}, "on_each_pair's_order": {"agree": 1, "disagree": 0}, "mean_difference": -0.085, "mean_absolute_difference_as_percent_of_the_mean_size": 5.3, "mean_absolute_difference_in_changes_between_members_as_percent_of_their_mean_size": 25.8}, "r²SCAN-D4 against ωB97M-V": {"on_each_member's_sign": {"agree": 2, "disagree": 0}, "on_each_pair's_order": {"agree": 1, "disagree": 0}, "mean_difference": -0.35, "mean_absolute_difference_as_percent_of_the_mean_size": 22.0, "mean_absolute_difference_in_changes_between_members_as_percent_of_their_mean_size": 72.7}}}, {"quantity": "standard potential against the hydrogen electrode, in V, with no outer waters", "methods_and_checks": ["Single points in def2-TZVPD and SMD water, with any CCSD(T) in a local approximation (DLPNO) and near its basis limit, on B3LYP-D4's structures and vibrations of the lowest forms that a learned potential proposed, at 25 °C. Each species' form was chosen by ωB97M-V, allowing for outer waters, and so needn't be its lowest without them, or in another method. Against 76 potentials that were measured, or follow from measured constants, ωB97M-V's values with no outer waters were 0.47 V off on average (83% of their mean size), with a mean error of +0.43. The other methods' average misses were: PBE0-D3(BJ) 0.36, r²SCAN-D4 0.27, LC-ωPBE-D3(BJ) 0.44, CCSD(T) 0.29 (on 12). Between like-charged cases that differ only in the ion or the ligand, the 104 changes were off by 29% of their measured mean size, and 99% of the 83 of 0.2 V or more had the right sign. Within one oxidation state, the 46 changes were off by 18% of their measured mean size, and 100% of the 35 of 0.2 V or more had the right sign. The check of ωB97M-V, whose marks were 0.3 V, 50% and 85%, was missed."], "members": [{"member": "Ru", "note": "[RuOF₄(OH)]⁻ + 2 H⁺ + 2 e⁻ ⇌ [RuF₄(OH)(H₂O)]⁻. Its record lists a doubt.", "ωB97M-V": 1.77, "PBE0-D3(BJ)": 1.59, "r²SCAN-D4": 1.17, "LC-ωPBE-D3(BJ)": 1.81}, {"member": "Te", "note": "[TeOF₄(OH)]⁻ + 2 H⁺ + 2 e⁻ ⇌ [TeF₄(OH)]⁻ + H₂O.", "ωB97M-V": 1.28, "PBE0-D3(BJ)": 1.28, "r²SCAN-D4": 1.13, "LC-ωPBE-D3(BJ)": 1.24, "CCSD(T)": 1.17}], "agreement": {"margin": 0.05, "all methods": {"on_each_member's_sign": {"agree": 2, "disagree": 0}, "on_each_pair's_order": {"agree": 0, "disagree": 0, "too_close_to_tell": 1}}, "PBE0-D3(BJ) against ωB97M-V": {"on_each_member's_sign": {"agree": 2, "disagree": 0}, "on_each_pair's_order": {"agree": 1, "disagree": 0}, "mean_difference": -0.09, "mean_absolute_difference_as_percent_of_the_mean_size": 5.9, "mean_absolute_difference_in_changes_between_members_as_percent_of_their_mean_size": 36.7}, "r²SCAN-D4 against ωB97M-V": {"on_each_member's_sign": {"agree": 2, "disagree": 0}, "on_each_pair's_order": {"agree": 0, "disagree": 0, "too_close_to_tell": 1}, "mean_difference": -0.375, "mean_absolute_difference_as_percent_of_the_mean_size": 24.6, "mean_absolute_difference_in_changes_between_members_as_percent_of_their_mean_size": 91.8}, "LC-ωPBE-D3(BJ) against ωB97M-V": {"on_each_member's_sign": {"agree": 2, "disagree": 0}, "on_each_pair's_order": {"agree": 1, "disagree": 0}, "mean_difference": 0.0, "mean_absolute_difference_as_percent_of_the_mean_size": 2.6, "mean_absolute_difference_in_changes_between_members_as_percent_of_their_mean_size": 16.3}}}]}